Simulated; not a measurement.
{"property": "capture of carriers at a defect's level", "host": "θ-Al₂O₃", "formula": "Al2O3", "space_group": "C2/m", "defect": "a vacancy of O", "symbol": "v_O", "level": "(+1/0)", "lies_on": "site 1 of O's 3 kinds (3 Al at a mean 1.83 Å in the crystal)", "method": "Every value is calculated by DFT, and not measured, in our plane-wave PAW DFT code. Each is under its method's name: the screened hybrid HSE06; DD-r²SCAN, which is r²SCAN with a share of 1/ε∞ = 0.332 of unscreened exact exchange; the middle-range hybrid HISS; or plain r²SCAN, whose gap is too narrow. The cell has 190 sites, on r²SCAN's lattice, with one mean-value k-point and smooth cutoffs centred on 510 eV (HSE06 and HISS) and 540 eV (DD-r²SCAN and r²SCAN). Each charge's start came from a search of many sites, shapes and spins in r²SCAN and HSE06, on an earlier build. HSE06 relaxed those starts. To find two states that a downhill path joins, one charge's structure is then given the other charge and relaxed. Each method relaxed both states at those spins, and followed each along the line through the minima, with closed shells kept unpolarised. Lower electronic states were searched for at both minima's structures, and not at the other points. The points take a looser SCF tolerance than the default, which moved a test's energy by under 0.2 meV. Where the carrier leaves its orbital on the defect, the difference of the two curves is extended as a straight line. Levels have Kumagai and Oba's correction (Phys. Rev. B 89, 195205), and count from that method's own band edges. The ions beyond the cell are added, as a second vibration that a point charge displaces, to the relaxation energies, Huang–Rhys factors, light, barriers and cross-sections. Cross-sections follow Alkauskas, Yan and Van de Walle (Phys. Rev. B 90, 075202), on each method's anharmonic curves. All take HSE06's electron–phonon coupling with the bands within 26 meV of the edge, uncorrected for the cell's charge, and a point charge's Sommerfeld factor at HSE06's harmonic mean mass. That analysis is by our own code. There is no spin–orbit coupling, dispersion term, vibrational entropy or narrowing of the gap by vibrations.", "lab_check": {"result": "This kind missed most of the marks that were set before it was compared with measurements. Only its levels passed. The figures are HSE06's, mostly for Si, Ge and GaN, and no gate oxide or silicon nitride was checked.", "levels": "Passed in HSE06 and DD-r²SCAN, and missed in the other two. 55 of 57 were found, and missed by 0.13 eV on average (10% of the gap), and by up to 0.67. DD-r²SCAN's missed by 0.13, HISS's by 0.18 and r²SCAN's by 0.28. Differences within a host missed by 0.14 eV, which is 90% of their mean size, though those over 0.2 eV had the right sign in 93% of pairs. The only three in oxides (Ga₂O₃ and ZnO) were all about 0.4 eV too shallow (34 to 71% of their depth). HSE06's gaps of GaN and AlN are 8% too narrow, and the other hybrids' 5 to 16% too wide. Oxides' gaps may be further off.", "relaxation_energies": "Missed. 20 were too large by 0.17 eV on average (53% of the measured mean), as an offset and not a factor, and the other hybrids' were larger still. In GaN about 0.07 eV of that comes from how the measured ones are defined. Changes within a host were good to 28%, and those over 0.1 eV had the right sign in 96% of pairs. Ten phonon energies were 37% too low, largely as they leave out the ions beyond the cell.", "light": "Missed. All 16 energies were too low, by 0.45 eV on average (17%; DD-r²SCAN's missed by 12% and HISS's by 11%) and by up to 1.3 in ZnO, though changes over 0.2 eV within a host all had the right sign. Ten widths in GaN were within 11% on average, but their order was unreliable.", "cross_sections": "Missed badly. 30 of 44 got a value. The 16 that release under three times their relaxation energy were off by a median factor of 10, and by up to 10⁵. The other 14 were off by a median factor of about 6,000, and by up to 10¹⁰ or more, nearly all too low, as were all 7 at attractive centres.", "barriers": "Missed. The cross-sections' own had a value for only 11, which missed by 0.02 eV on average, or as much as their size. Of the 16 classical barriers on the curves, 8 were under 0.1 eV, and the rest were 0.12 to 2.3 eV. So a high barrier or a small cross-section here doesn't show that the real capture is slow."}, "known_error": "A random sample, of 69 levels of 25 defects, was repeated in HSE06 in a cell about twice as large, at one k-point. In gaps over 2 eV the levels moved by 0.3% of the gap on average, the relaxation energies by 1.5% of their mean and the barriers by 5% of theirs. In narrower gaps those were 1.3%, 7% and 27%, the last mostly in a few cases. Cross-sections typically moved under twofold, but at worst by over 10⁵ (in Ge). By the later, fuller set of those repeats, about one in nine distances between the minima, and one in seven Huang–Rhys factors, moved by 10% or more. Searching 26 crossings in all coordinates changed their barriers by about 20% of their mean, and lowered 5 by over 0.1 eV. In a small cell, VASP's HSE06 repeated 172 sums of the two relaxation energies to 0.3% of their mean in the wider gaps, and to 0.5% in the narrower. In one more it ended in another electronic state, and was 55% higher. A barrier that rests on an extended curve is rough. Searching 61 defects again, with three times the random moves, found a lower state at 7 of their 183 stable charges (4%).", "definitions": "Q is the mass-weighted distance along the straight line from the higher charge's minimum (x = 0) to the lower's (x = 1). A charge's relaxation energy is its energy at the other's structure above its own minimum. Its phonon energy is from the cell's curvature along Q about that minimum, and its Huang–Rhys factor counts the phonons in its relaxation. A barrier on the curves is the least classical energy at which the two states meet, with the carrier at its band's edge. Tunnelling or a crossing off the line can make a real activation energy far lower, and a repulsive centre's field adds to it. Marcus's is (released − λ)²/4λ, for the mean relaxation energy λ, where the two are within twofold. A capture is inverted if it releases more than the final charge's relaxation energy. Light's energies are vertical ones, between the level and that band's edge. They're given where they lie in the gap and both charges keep the carrier on the defect, and don't show that it glows. A width is at half height, for a Gaussian. It takes one vibration along the line for all those in the cell, and so is narrower than they would give wherever soft and stiff ones both take part. A cross-section is for direct capture by many phonons alone, into one final structure, and is the coefficient over √(3kT/m), with the density-of-states mass. It leaves out capture through excited or hydrogen-like states, other vibrations, Auger capture and light, so a real one can be far larger. The carrier is taken to be in its band, though many oxides trap holes by themselves. A host's atom between the sites, with an empty site beside it, has sometimes just swung aside by about 1 Å, with its bonds whole. A small v is a vacancy.", "notes_with_values_in_HSE06_unless_they_name_another_method": ["Some of these results are doubtful; see the notes after them."], "band_gap_eV": {"HSE06": 6.58, "DD-r²SCAN": 8.65, "HISS": 7.84, "r²SCAN": 5.57}, "level_above_valence_band_eV": {"HSE06": 3.32, "DD-r²SCAN": 4.66, "HISS": 4.13, "r²SCAN": 2.54}, "distance_between_the_minima_u½Å": {"HSE06": 2.18, "DD-r²SCAN": 2.17, "HISS": 2.2, "r²SCAN": 2.13}, "longest_move_of_an_atom_Å": {"HSE06": 0.26, "DD-r²SCAN": 0.25, "HISS": 0.26, "r²SCAN": 0.24}, "part_of_each_relaxation_energy_from_ions_beyond_the_cell_eV": 0.37, "states": [{"charge": 1, "net_spin_μB": 1, "structure_in_HSE06": "A 3-fold site of O is empty.", "relaxation_energy_eV": {"HSE06": 1.63, "DD-r²SCAN": 1.7, "HISS": 1.73, "r²SCAN": 1.57}, "phonon_energy_meV": {"HSE06": 46, "DD-r²SCAN": 48, "HISS": 48, "r²SCAN": 47}, "Huang_Rhys_factor": {"HSE06": 31.0, "DD-r²SCAN": 31.0, "HISS": 32.0, "r²SCAN": 29.0}}, {"charge": 0, "net_spin_μB": 0, "structure_in_HSE06": "A 3-fold site of O is empty.", "relaxation_energy_eV": {"HSE06": 1.56, "DD-r²SCAN": 1.61, "HISS": 1.64, "r²SCAN": 1.51}, "phonon_energy_meV": {"HSE06": 48, "DD-r²SCAN": 49, "HISS": 49, "r²SCAN": 48}, "Huang_Rhys_factor": {"HSE06": 28.0, "DD-r²SCAN": 29.0, "HISS": 29.0, "r²SCAN": 27.0}}], "electron_capture": {"reaction": "v_O(+1) + e⁻ → v_O(0)", "centre": "attractive", "energy_released_eV": {"HSE06": 3.25, "DD-r²SCAN": 3.99, "HISS": 3.7, "r²SCAN": 3.03}, "Marcus's_barrier_eV": {"HSE06": 0.43, "DD-r²SCAN": 0.83, "HISS": 0.6, "r²SCAN": 0.36}, "emitted_light_eV": {"HSE06": 1.7, "DD-r²SCAN": 2.38, "HISS": 2.06, "r²SCAN": 1.52}, "its_width_at_0_K_eV": {"HSE06": 0.69, "DD-r²SCAN": 0.71, "HISS": 0.71, "r²SCAN": 0.69}, "absorbed_light_that_frees_the_carrier_eV": {"HSE06": 4.88, "DD-r²SCAN": 5.68, "HISS": 5.44, "r²SCAN": 4.6}, "doubts_on_the_cross_section": "An attractive centre often captures much faster through its hydrogen-like states.", "direct_multiphonon_cross_section_at_300_K_cm²": {"HSE06": 4e-17, "DD-r²SCAN": 1.1e-20, "HISS": 9e-19, "r²SCAN": 2.3e-16}, "its_range_among_the_hybrids_in_decades": 3.6, "in_HSE06": {"coupling_eV_per_u½Å": 0.15, "coupling_taken_at": "v_O(0)", "Sommerfeld_factor_at_300_K": 12.0, "coefficient_at_300_K_cm³_per_s": 7.5e-10, "cross_section_cm²": {"150 K": 2.5e-17, "450 K": 1.1e-16}, "its_activation_energy_near_300_K_eV": 0.05}}, "hole_capture": {"reaction": "v_O(0) + h⁺ → v_O(+1)", "centre": "neutral", "energy_released_eV": {"HSE06": 3.32, "DD-r²SCAN": 4.66, "HISS": 4.13, "r²SCAN": 2.54}, "Marcus's_barrier_eV": {"HSE06": 0.47, "DD-r²SCAN": 1.37, "HISS": 0.88, "r²SCAN": 0.16}, "emitted_light_eV": {"HSE06": 1.7, "DD-r²SCAN": 2.97, "HISS": 2.4, "r²SCAN": 0.97}, "its_width_at_0_K_eV": {"HSE06": 0.74, "DD-r²SCAN": 0.76, "HISS": 0.77, "r²SCAN": 0.73}, "absorbed_light_that_frees_the_carrier_eV": {"HSE06": 4.88, "DD-r²SCAN": 6.27, "HISS": 5.77, "r²SCAN": 4.05}, "direct_multiphonon_cross_section_at_300_K_cm²": {"HSE06": 3.7e-19, "DD-r²SCAN": "under 1e-24", "HISS": 3.7e-22, "r²SCAN": 1.4e-16}, "in_HSE06": {"coupling_eV_per_u½Å": 0.014, "coupling_taken_at": "v_O(+1)", "Sommerfeld_factor_at_300_K": 1.0, "coefficient_at_300_K_cm³_per_s": 1.7e-12, "cross_section_cm²": {"150 K": 1.7e-19, "450 K": 1.2e-18}, "its_activation_energy_near_300_K_eV": 0.06}}, "agreement_between_methods": {"the_level_lies": {"in the gap's upper half": "HSE06, DD-r²SCAN and HISS", "in the gap's lower half": "r²SCAN"}, "the_lower_barrier_on_the_curves_is": {"the hole's": "HSE06 and r²SCAN", "the electron's": "DD-r²SCAN and HISS"}, "the_electron's_capture_is": {"inverted": "HSE06, DD-r²SCAN, HISS and r²SCAN"}, "the_hole's_capture_is": {"inverted": "HSE06, DD-r²SCAN, HISS and r²SCAN"}, "range_of_λ_among_the_hybrids_as_percent_of_its_mean": 6}, "atoms_in_HSE06": {"orbital_that_takes_the_carrier": "By Löwdin's projections at x = 0.5 and one k-point, which can make like atoms differ, it has 37% on Al1 (mostly p), 14% on Al3 (mostly p) and 14% on Al2 (mostly p), and 1% on the half of the atoms that is furthest from the defect.", "bonds_and_near_distances_that_change_most_Å_from_+1_to_0": ["Al1–Al3 3.433 → 3.029", "Al2–Al1 3.429 → 3.030", "Al2–Al3 3.184 → 2.946", "O6–Al3 1.856 → 1.989", "O5–Al2 1.856 → 1.988", "Al1–O4 1.770 → 1.870", "Al4–O1 2.094 → 2.033", "Al5–O2 2.093 → 2.034", "O3–Al1 1.739 → 1.796"], "shortest_distances_between_a_vacancy's_neighbours_Å": ["Al–Al 3.18 → 2.95 (2.91 in the perfect crystal)", "Al–Al 3.43 → 3.03 (3.20 in the perfect crystal)", "Al–Al 3.43 → 3.03 (3.20 in the perfect crystal)"], "columns": "atom | place at x = 0, in Å from the defect's middle | move to x = 1, in Å | moments at x = 0 and 1, in μB | Bader charges likewise", "nearest_atoms": ["Al1 | -0.39 0.00 -1.77 | 0.04 0.00 0.25 | 0.35 0.00 | 1.93 1.26", "Al2 | -0.35 -1.59 1.27 | 0.03 0.12 -0.14 | 0.12 0.00 | 2.53 2.48", "Al3 | -0.35 1.59 1.27 | 0.03 -0.12 -0.14 | 0.12 0.00 | 2.53 2.48", "O1 | 1.48 -1.43 1.71 | 0.03 -0.01 0.02 | 0.02 0.00 | -1.74 -1.74", "O2 | 1.48 1.43 1.71 | 0.03 0.01 0.02 | 0.02 0.00 | -1.74 -1.74", "O3 | -1.33 -1.45 -1.97 | 0.00 0.02 -0.01 | 0.04 0.00 | -1.73 -1.73", "O4 | 0.90 0.00 -2.99 | -0.01 0.00 0.06 | 0.02 0.00 | -1.73 -1.73", "O5 | -0.47 -2.93 2.54 | 0.01 0.03 -0.04 | 0.00 0.00 | -1.73 -1.73", "O6 | -0.47 2.94 2.54 | 0.01 -0.03 -0.04 | 0.00 0.00 | -1.73 -1.73", "Al4 | 1.38 -2.94 3.15 | -0.01 0.03 -0.03 | 0.00 0.00 | 2.59 2.59", "Al5 | 1.38 2.94 3.15 | -0.01 -0.02 -0.03 | 0.00 0.00 | 2.59 2.59"]}, "curves_in_HSE06": {"columns": "x | Q in u½Å | the cell's energy in eV above its own minimum, of v_O(+1) | of v_O(0). Brackets mark a point that the curve leaves out, as one charge's electrons are changing their state there or before it, and a dash one that wasn't obtained.", "points": ["-1.47 | -3.22 | 2.602 | (6.044)", "-1.08 | -2.36 | 1.400 | 4.529", "-0.71 | -1.54 | 0.598 | 3.200", "-0.34 | -0.74 | 0.137 | 2.056", "0.00 | 0.00 | 0.000 | 1.193", "0.25 | 0.55 | 0.077 | 0.689", "0.50 | 1.09 | 0.310 | 0.314", "0.75 | 1.64 | 0.704 | 0.081", "1.00 | 2.18 | 1.262 | 0.000", "1.33 | 2.91 | 2.262 | 0.151", "1.66 | 3.62 | 3.517 | 0.615", "1.98 | 4.31 | (4.795) | 1.418", "2.30 | 5.02 | – | 2.623"]}, "host_crystal": {"primitive_cell_Å": ["0.0000 2.9100 0.0000", "-1.3533 0.0000 5.4554", "5.9045 -1.4550 -0.0128"], "supercell_matrix": [[4, -1, 0], [1, -1, -2], [3, 2, 1]], "nearest_image_Å": 12.9, "means_over_directions_in_r²SCAN": {"optical_permittivity": 3.01, "static_permittivity": 8.41, "mean_longitudinal_optical_phonon_meV": 105}, "masses_of_one_band_and_valley_in_HSE06": {"electron": {"density_of_states": 0.38, "harmonic_mean": 0.38}, "hole": {"density_of_states": 6.6, "harmonic_mean": 4.1}}}, "notes_on_the_results": {"notes_with_values_in_HSE06_unless_they_name_another_method": ["v_O(+1) is never the lowest charge (a negative U), by at least 0.32 eV: +2 and 0 are equal at 3.32 eV from the valence band's edge, though their lowest states and its own aren't all on one kind of site.", "This v_O(0) lies 0.33 eV above the lowest that was found at that charge, which lies on site 3 of O's 3 kinds (3 Al at a mean 1.79 Å in the crystal). The level between the two charges' lowest states, which needs a change of site, is at 3.00 eV from the valence band's edge."]}, "run_times": ["HSE06 relaxation and search for lower electronic states in our DFT code, 4 runs (189 atoms): 16 to 29 s each on one H100.", "HSE06 in our DFT code: both charges' relaxations, the points of both curves, and the searches for lower electronic states (189 atoms): 137 s on one H100.", "HSE06 relaxation of the perfect supercell, and band edges in the primitive cell, in our DFT code (190 atoms): 13 s on one H100.", "HSE06 electron–phonon couplings with the band edges in our DFT code (189 atoms): 115 s on one H100.", "DD-r²SCAN in our DFT code: both charges' relaxations, the points of both curves, and the searches for lower electronic states (189 atoms): 188 s on one H100.", "DD-r²SCAN relaxation of the perfect supercell, and band edges in the primitive cell, in our DFT code (190 atoms): 14 s on one H100.", "HISS in our DFT code: both charges' relaxations, the points of both curves, and the searches for lower electronic states (189 atoms): 167 s on one H100.", "HISS relaxation of the perfect supercell, and band edges in the primitive cell, in our DFT code (190 atoms): 23 s on one H100.", "r²SCAN in our DFT code: both charges' relaxations, the points of both curves, and the searches for lower electronic states (189 atoms): 659 s on 32 vCPUs (AMD EPYC 9755).", "r²SCAN relaxation of the perfect supercell, and band edges in the primitive cell, in our DFT code (190 atoms): 19 s on 32 vCPUs (AMD EPYC)."]}